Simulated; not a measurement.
{"formula": "CsAu", "space_group": "Pm-3m", "property": "an insulator's quasiparticle gap, as photoemission measures it", "method": {"name": "G₀W₀, starting from the crystal as relaxed in r²SCAN", "program": "dft", "settings": {"start": "HSE06"}, "as_run": ["G₀W₀ from HSE06, by the DFT code, on the structure that r²SCAN relaxed in the DFT code, with the screening's full dependence on frequency and without spin–orbit coupling or phonons."], "by_quantity": ["band gap, least direct gap: G₀W₀ from HSE06"], "in_general": "One step of many-body perturbation theory corrects a starting functional's band edges for screened exchange and correlation. Excitons, phonons and spin–orbit coupling, which usually lower absorption edges, are left out. Started from r²SCAN it averaged 0.1 eV above 24 simple solids' measured gaps, and started from HSE06 0.3, scattering by 0.2. From r²SCAN, shallow filled d levels left gaps too narrow, by 1.4 eV in CuCl and 0.5 in ZnO, probably partly because our basis is incomplete. The DFT code calculates the quasiparticle levels. Our own scripts extrapolate them in plane waves and k-points, interpolate the corrections onto the crystal's denser bands, and for heavy atoms may estimate spin–orbit coupling from its effect in r²SCAN."}, "notes": ["G₀W₀ from HSE06, by the DFT code, on the structure that r²SCAN relaxed in the DFT code, with the screening's full dependence on frequency and without spin–orbit coupling or phonons."], "structure": {"cell": {"a": 4.274}, "sites": [["Cs", "1a", 0, 0, 0], ["Au", "1b", 0.5, 0.5, 0.5]], "relaxed_in": "r²SCAN", "starting_structure": "a measured one from the Crystallography Open Database"}, "values": {"band_gap_by_G₀W₀_from_HSE06_in_eV": 2.35, "least_direct_gap_by_G₀W₀_from_HSE06_in_eV": 3.03, "excess_of_the_least_direct_gap_over_the_band_gap_by_G₀W₀_from_HSE06_in_eV": 0.68}, "notes_on_the_results": {"notes": ["Band gap by G₀W₀: 2.35 eV, indirect, from R to X. The least direct gap is 3.03 eV, at R.", "In HSE06, G₀W₀'s two edge states lie 1.17 eV apart. With bare exact exchange in place of HSE06's exchange and correlation they would lie 4.6 eV apart, so screening takes back 2.2 eV. The quasiparticles' weights Z are 0.80 at the top and 0.82 at the bottom.", "Convergence: 256 k-points, with the screening and the empty bands cut off at 100 eV, give an unconverged 2.13 eV. Extrapolating the mesh, from 128 and 256 points, changes that by +0.02 eV. Extrapolating the basis, by runs with harder PAW files and cutoffs of up to 400 eV on a coarser mesh, from r²SCAN, and by a remainder that is fitted to higher cutoffs in small cells, changes it by +0.20 eV. The numerical error is about ±0.06 eV, mostly from the basis."], "on_the_method": {"caveats": ["The numerical error is about ±0.06 eV, mostly from the basis."], "uncertainty_of_the_calculation": {"band gap": "0.06 eV"}}}, "run_times": {"this_calculation": ["G₀W₀@HSE06 quasiparticle energies with their ground state, 2 runs (2 atoms, 191 bands, 100 eV screening cutoff): 66 s (128 k-points) and 3.8 min (256 k-points) on 4 vCPUs (AMD EPYC).", "G₀W₀@r²SCAN quasiparticle energies with their ground state, 4 runs (2 atoms, 2×2×2 k-mesh): from 3 s (191 bands, 100 eV screening cutoff) to 3.1 min (1,433 bands, 400 eV screening cutoff) on 4 vCPUs (AMD EPYC), summing to 3.9 min.", "r²SCAN single point with band energies (2 atoms, 108 k-points, bands at 19 k-points): 2 s on 4 vCPUs (AMD EPYC).", "r²SCAN+SOC single point with band energies (2 atoms, 108 k-points, with a search for the band edges over many further k-points): 10 s on 4 vCPUs (AMD EPYC).", "Together these used 36 vCPU-minutes."]}}